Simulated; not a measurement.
{"formula": "YNi4P2", "space_group": "R-3m", "property": "electric field gradients and quadrupole couplings", "method": {"name": "r²SCAN", "program": "our DFT code", "known_error": "In our tests on 74 crystals, 83 quadrupole couplings of various elements lay typically 10% from the measured ones, and within 25% four times in five, though small ones can be far off."}, "notes": ["The gradients are for atoms at rest. Vzz is the tensor's principal value of largest size. A coupling is the size of eQVzz/h, for the isotope's tabulated quadrupole moment Q (Stone, IAEA, INDC(NDS)-0833, 2021). A site's number counts its element's sites in the structure's order."], "caution": "Some of these results are doubtful; see the notes after them.", "structure": {"cell": {"a": 3.839, "c": 21.679}, "sites": [["Y", "3a", 0, 0, 0], ["Ni", "6c", 0, 0, 0.1421], ["Ni", "6c", 0, 0, 0.4314], ["P", "6c", 0, 0, 0.2456]], "relaxed_in": "r²SCAN", "starting_structure": "a calculated one from the Alexandria database"}, "values": {"sites": {"Y": {"Vzz_1e21_V_per_m2": -2.52, "asymmetry": 0.0}, "Ni1": {"Vzz_1e21_V_per_m2": 2.39, "asymmetry": 0.0, "Vzz_axis": "along c (towards a neighbouring P)", "isotope": "61Ni", "quadrupole_coupling_size_MHz": 9.36, "highest_NQR_line_MHz": 4.68}, "Ni2": {"Vzz_1e21_V_per_m2": -1.28, "asymmetry": 0.0, "Vzz_axis": "along c", "isotope": "61Ni", "quadrupole_coupling_size_MHz": 5.02, "highest_NQR_line_MHz": 2.51}, "P": {"Vzz_1e21_V_per_m2": -1.96, "asymmetry": 0.0}}}, "ground_state": {"method": "r²SCAN", "program": "our DFT code", "energy_above_hull_meV_per_atom": 80, "magnetic_order": "none"}, "repeats": [{"of": "a calculation of field gradients", "report": ["Electric field gradients at Ni, by VASP in r²SCAN, for the crystal at rest. Vzz is the tensor's principal value of largest size, in 10²¹ V/m², and η its asymmetry. C_Q is the size of eQVzz/h, for ⁶¹Ni, which has spin 3/2 and Q = +162 mb. Every atom is held where it was in our DFT code's calculation of the field gradients.", "Ni1: Vzz = +2.19 along c (towards a neighbouring P) and η = 0, so ⁶¹Ni has C_Q = 8.56 MHz and its NQR line at 4.28 MHz.", "Ni2: Vzz = −0.77 along c and η = 0, so ⁶¹Ni has C_Q = 3.00 MHz and its NQR line at 1.50 MHz.", "Of these sites Ni1 counts, since its gradient is the largest.", "Vzz at other sites: Y −2.43, P −1.92.", "In our tests in r²SCAN, gradients of over 10²¹ V/m² differed between the two codes by 2.5% in the median, and by 14% or more at one site in ten.", "The number of sites follows from the structure, which the repeat holds, so it isn't checked."]}], "notes_on_the_results": {"notes": ["By Löwdin's projections, Ni1's d orbitals hold 8.91 electrons, and dxy + dx²−y² − (dxz + dyz)/2 − dz² is +0.06, with z along the axis of Vzz; Ni2's d orbitals hold 8.90 electrons, and dxy + dx²−y² − (dxz + dyz)/2 − dz² is −0.20, with z along the axis of Vzz. These counts move charge from anions to cations, so they compare only between sites with like neighbours, and to about 0.03 electron. A positive imbalance makes Vzz more positive, but uneven p orbitals, which aren't counted, often outweigh it.", "The gradient at Ni1 and Ni2 is less sure than the known error says. In our repeats of gradients over 0.3 × 10²¹ V/m² that passed our other checks, our DFT code's and VASP's sizes differed by over a quarter at 17 of 48 sites of Ni and 12 of 44 of Ir, against 4% of all others.", "At Y and P, a coarser mesh of k-points may change the gradient by up to a quarter, or by 0.04 × 10²¹ V/m² where it is small.", "The remaining notes are on the crystal's structure and ground state.", "Another structure of this formula, one from the Materials Project in space group P4_2/mnm, lies 71 meV per atom below the crystal."]}, "run_times": {"this_property": ["Our DFT code, r²SCAN single point with electric field gradients, 2 runs (7 atoms): 13 s (2,646 k-points) and 22 s (4,624 k-points) on 16 vCPUs (Intel Xeon).", "Our DFT code, r²SCAN single point (7 atoms, 1,323 k-points): 28 s on 4 vCPUs (Intel Xeon).", "Together these used 11 vCPU-minutes."]}}